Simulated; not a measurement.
{"formula": "RbCaBiCl6", "space_group": "P-31c", "property": "relaxed structure and formation energy", "method": {"name": "r²SCAN+rVV10", "program": "dft"}, "notes": ["A learned potential took the relaxation's first steps, and DFT finished it. No distortion of lower symmetry was looked for, except any that an order of spins or orbitals brings, so the crystal may be unstable against one.", "The values with spin–orbit coupling rest on a further run, with no atom moved. All the others leave it out. In our tests on four compounds of Pb, formation energies lay 0.12 eV per atom below measured enthalpies on average without the coupling, and 0.03 below with it.", "The hull is built from a list of measured and predicted phases of these elements, in the same method. Most of those were relaxed by a learned potential and then loosely by DFT, which in a few left the potential's cell as it was.", "Without spin–orbit coupling, which lowers free atoms of Tl, Pb, Bi and Po, the cohesive energy is too high.", "The formation energy is relative to bcc Rb, fcc Ca, rhombohedral Bi and Cl₂ molecules.", "Our list of phases has no other structure of this formula, so none was compared.", "Without spin–orbit coupling, the gap in r²SCAN+rVV10 of a compound of Pb, Bi or Po can be far wider than the real one, as it is in PbTe and Bi₂Te₃.", "With spin–orbit coupling a gap in r²SCAN+rVV10 is usually too narrow, so it needn't be nearer the real one than the gap without."], "structure": {"cell": {"a": 7.126, "c": 13.557}, "sites": [["Rb", "2b", 0, 0, 0], ["Ca", "2c", "1/3", "2/3", 0.25], ["Bi", "2d", "2/3", "1/3", 0.25], ["Cl", "12i", 0.0012, 0.3752, 0.6358]], "relaxed_in": "r²SCAN+rVV10", "before_relaxation": {"source": "a calculated one from the Alexandria database", "space_group": "P-31c", "cell": {"a": 7.21, "c": 14.406}, "sites": [["Rb", "2b", 0, 0, 0], ["Ca", "2c", "1/3", "2/3", 0.25], ["Bi", "2d", "2/3", "1/3", 0.25], ["Cl", "12i", 0.0021, 0.374, 0.6422]]}}, "values": {"formation_energy_eV_per_atom": -2.006, "energy_above_hull_meV_per_atom": 26, "cohesive_energy_eV_per_atom": 3.5, "band_gap_eV": 4.69, "gap_is_direct": false, "least_direct_gap_eV": 4.75, "density_g_per_cm3": 3.05, "volume_Å3_per_atom": 33.12, "magnetic_order": "none", "formation_energy_with_spin_orbit_eV_per_atom": -1.956, "band_gap_with_spin_orbit_eV": 3.46, "least_direct_gap_with_spin_orbit_eV": 3.46, "dimensions_of_bonding": 3, "is_polar": false, "nearest_neighbours_Å": {"Bi–Cl": 2.72, "Ca–Cl": 2.73, "Rb–Cl": 3.24}, "neighbours": {"Rb": "6 Cl at 3.24 Å [RbCl₆ octahedron]", "Ca": "6 Cl at 2.73 Å [CaCl₆ octahedron, angles 82 to 97°]", "Bi": "6 Cl at 2.72 Å [BiCl₆ octahedron, angles 82 to 97°]", "Cl": "1 Bi at 2.72 Å, 1 Ca at 2.73 Å and 1 Rb at 3.24 Å"}, "lowest_mixture_of_other_formulas": [{"formula": "RbBi2Cl7", "space_group": "P-1", "share_of_atoms": 0.37, "formation_energy_eV_per_atom": -1.485, "structure_is_by_analogy": true}, {"formula": "CaCl2", "space_group": "Pbca", "share_of_atoms": 0.333, "formation_energy_eV_per_atom": -2.808, "structure_is_by_analogy": true}, {"formula": "Rb2BiCl5", "space_group": "Pnma", "share_of_atoms": 0.296, "formation_energy_eV_per_atom": -1.843, "structure_is_from": "Alexandria"}], "energy_above_that_mixture_meV_per_atom": 26}, "notes_on_the_results": {"notes": ["Through its 6 Cl, Ca shares edges with 3 Bi. Through its 6 Cl, Bi shares edges with 3 Ca. That count leaves out Rb.", "The CaCl₂ in the mixture lies 10 meV per atom below a measured form, which is in space group Pnnm (COD 1011280).", "No moments survive from a start with parallel spins.", "The band gap is indirect, from M to Γ. The least direct gap lies at a point near k = (0.33, 0.28, 0.33). Here k is in the reciprocal axes of the conventional cell."], "on_the_method": {"known_error": "On compounds with a large volume per atom in our tests, it missed measured formation enthalpies by 0.06 eV per atom and volumes by 1.7% on average. Its competing phases and elements may have used any of our builds. Put on one zero, their energies agreed within 0.13 meV per atom in nine of ten, but about one magnetic run in fifty ended in another state."}}, "run_times": {"relaxation_and_ground_state": ["The learned potential PET-MAD, first guess at the structure, which DFT may not use (18 atoms): 8 s on 4 vCPUs (AMD EPYC).", "r²SCAN+rVV10 single point, 2 runs (18 atoms): 6 s (75 k-points) and 11 s (32 k-points, spin-polarised) on 16 vCPUs.", "r²SCAN+rVV10 single point (18 atoms, 12 k-points): 7 s on 4 vCPUs (AMD EPYC).", "r²SCAN+rVV10 relaxation (18 atoms, 32 k-points, 7 steps): 16 s on 16 vCPUs (Intel Xeon).", "r²SCAN+rVV10 single point with band energies, 2 runs (18 atoms, 32 k-points): 9 s (bands at 29 k-points) and 13 s (bands at 16 k-points) on 16 vCPUs (Intel Xeon).", "r²SCAN+rVV10+SOC single point with band energies, 2 runs (18 atoms, 12 k-points): 15 s (bands at 9 k-points) and 32 s (with a search for the band edges over many further k-points) on 16 vCPUs (Intel Xeon).", "Together these used 28 vCPU-minutes."]}}